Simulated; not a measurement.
{"property": "hyperfine couplings of a paramagnetic defect, as ESR and ENDOR would see them", "host": "polar orthorhombic HfO₂", "formula": "HfO2", "defect": "F on a site of O next to Sc on a site of Hf", "symbol": "F_O–Sc_Hf", "charge": 1, "spin_S": "1/2", "lies_on": "site 1 of O's 2 kinds (3 Hf at a mean 2.10 Å in the crystal)", "method": "Every coupling is calculated by DFT, and not measured, in the plane-wave PAW program VASP 6.6.1 (a patched build), with the tensors as in Szász, Hornos, Marsman and Gali (Phys. Rev. B 88, 075202). Each is under its method's name: the screened hybrid HSE06; DD-PBE0, an unscreened hybrid with a share of 1/ε∞ = 0.212 of exact exchange (with ε∞ from r²SCAN in our DFT code); the meta-GGA r²SCAN; or the GGA PBEsol. With less exact exchange a trapped carrier tends to spread further. The cell has 144 sites, on r²SCAN's lattice from our DFT code, with the Γ point alone, a cutoff of 400 eV and the PAW files F, Hf_sv, O and Sc_sv. The starting structure and the spin came from an earlier search over sites, shapes and spins, in r²SCAN and HSE06 in our DFT code. HSE06 relaxed it at that spin, aiming at forces under 0.05 eV/Å. Each method was then made self-consistent at that one structure and spin, from HSE06's orbitals. The contact term includes VASP's perturbative term for the core's polarisation at F, O and Sc, which VASP finds with a GGA's potential in every method. It leaves out the frozen core's polarisation at Hf. No quadrupole coupling is given for Hf, as the field gradient there depends too much on the PAW file or on spin–orbit coupling. The calculation is scalar-relativistic, with no spin–orbit coupling, and so has no g shift and no orbital term. It has no vibrations either. Nuclear spins, moments and abundances are from EasySpin's table, after Stone (IAEA INDC(NDS)-0658 and 0650).", "lab_check": "For nuclei other than transition-metal guests' own, the method passed its check against 73 measured couplings of 45 centres: HSE06's median error in a coupling's size was 7%, with 65 within 30%. DD-PBE0's was 7%, r²SCAN's 10% and PBEsol's 19%. HSE06's median error in 16 measured quadrupole couplings' sizes was 8%, and 58 of 71 centres had the point group of their source's model. Signs weren't checked, and many of the measured values were read from abstracts or from others' tables. Another 8 measured centres have no finished calculation.", "known_error": "In tests in HSE06 on a few centres, the largest coupling of the atom with the most spin changed by up to 7% in a cell twice as large (5 centres, in SiC, AlN, Si₃N₄ and HfO₂), by up to 3% with a higher cutoff and finer grids (9 centres), and by under 1% when relaxed further (10). In the first two of those tests, weaker couplings changed by up to 11% and 6%. All of those were at the Γ point. For five more centres in smaller cells of InGaZnO₄, In₂O₃ and ZnO, three of them at a mean-value point, the higher cutoff and finer grids changed none by over 4%. In narrower gaps the spin reaches further, and the errors are larger: for Se⁺ in Si, in PBEsol, 512 sites on a mesh changed the nearest Si's coupling by about 20%, and a weaker one by over a factor of two. Each PAW file was tested on a few small radicals or free ions, against all-electron X2C in PySCF in the same functional, with the coupling's operator by our own code. Each isotope below has VASP's error in a for the worst test with s-like spin, and for the worst with pure p or d spin, whose a comes from polarisation alone, where there was such a test. Those errors are percentages of the all-electron HSE06 value, and a positive one lies on the side away from zero. With p or d spin, much of r²SCAN's and PBEsol's difference from HSE06 in a is this error in the core's treatment, so b and the atoms' spins compare the functionals more fairly. The field gradients weren't tested in that way. Quadrupole couplings of B, Zn, Ga, Ge and In may be somewhat off. Searching 61 defects again, with three times the random moves, found a lower state at 7 of their 183 stable charges (4%).", "definitions": "Couplings are for H = S·A·I, with the state's whole spin S, and include the sign of the isotope's magnetic moment. The isotropic part a is the contact term. The axial part b is half of the dipolar principal value of largest size, so an axial tensor has a + 2b along its axis and a − b across it. At g = 2, 28.0 MHz splits a line by 1 mT. Vzz is the electric field gradient's principal value of largest size, and η is |Vxx − Vyy|/|Vzz|. In the methods other than HSE06, b and Vzz are from the principal values whose axes lie nearest to HSE06's. An atom's spin is the net spin, in electrons, of all the space that is nearer to it than to any other atom, so a vacancy's is shared among its neighbours. The parts by angular momentum are those within its PAW sphere, which misses much of a diffuse orbital and can take in some of a neighbour's. Places are in Å from the defect's middle. They and the axes are in the Cartesian frame of the primitive cell below. A small v is a vacancy.", "notes": ["The search met a lower state, at this charge or another, in which the host had rearranged further or another defect had formed. That state wasn't taken as a start.", "In the search for starts this host's cell held electrons even around isovalent Zr, so a weakly held electron may be partly the host's own."], "structure_in_HSE06": {"in_words": "One F lies on a 3-fold site of O, with 1 Sc at 2.15 Å, 2 Hf at 2.24 to 2.26 Å and 7 O at 2.47 to 2.81 Å. One Sc lies on a 7-fold site of Hf, with 6 O at 2.08 to 2.27 Å and 1 F at 2.15 Å. Those two atoms are 2.15 Å apart.", "atoms_as_element_x_y_z_spin": ["F -0.46 0.91 -0.34 0.00", "Sc 0.46 -0.91 0.34 -0.01", "O 1.50 -2.19 -0.92 0.00", "O -0.96 -1.73 1.66 0.02", "O 2.11 0.25 -0.36 0.02", "O 1.65 -2.10 1.66 0.00", "O -1.18 -1.75 -0.91 0.00", "Hf 0.09 1.98 -2.23 0.00", "Hf -2.31 1.97 0.41 0.00", "O 0.97 0.32 2.19 0.80", "O -1.19 3.20 -0.89 0.00", "O -3.05 0.25 -0.34 0.00", "O -1.62 0.93 2.16 0.04", "O -1.67 0.94 -2.84 0.00", "O 1.42 2.91 -0.90 0.00", "O 0.93 0.25 -2.87 0.00"]}, "spin_on_all_atoms_by_element": {"HSE06": {"F": 0.0, "Hf": -0.03, "O": 1.04, "Sc": -0.01}, "DD-PBE0": {"F": 0.0, "Hf": -0.03, "O": 1.04, "Sc": -0.01}, "r²SCAN": {"F": 0.0, "Hf": -0.03, "O": 1.04, "Sc": -0.01}, "PBEsol": {"F": 0.0, "Hf": -0.03, "O": 1.04, "Sc": -0.01}}, "isotopes": {"⁴⁵Sc": {"I": "7/2", "γ/2π_MHz/T": 10.359, "Q_barn": -0.22, "natural_abundance_percent": 100.0, "tests_on_radicals": {"with pure d spin": {"all_electron_a_in_HSE06_MHz": -230, "VASP's_error_percent": {"HSE06": 3, "r²SCAN": -24, "PBEsol": 4}}, "with s-like spin": {"all_electron_a_in_HSE06_MHz": 1569, "VASP's_error_percent": {"HSE06": -4, "r²SCAN": 1, "PBEsol": -4}}, "VASP's_error_in_b_in_HSE06_percent": 13}}, "¹⁹F": {"I": "1/2", "γ/2π_MHz/T": 40.078, "natural_abundance_percent": 100.0, "tests_on_radicals": {"with s-like spin": {"all_electron_a_in_HSE06_MHz": 999, "VASP's_error_percent": {"HSE06": -1, "r²SCAN": 7, "PBEsol": 0}}, "with pure p spin": {"all_electron_a_in_HSE06_MHz": 153, "VASP's_error_percent": {"HSE06": 32, "r²SCAN": 205, "PBEsol": 59}}, "VASP's_error_in_b_in_HSE06_percent": 1}}, "¹⁷O": {"I": "5/2", "γ/2π_MHz/T": -5.774, "Q_barn": -0.0256, "natural_abundance_percent": 0.038, "tests_on_radicals": {"with s-like spin": {"all_electron_a_in_HSE06_MHz": -275, "VASP's_error_percent": {"HSE06": 3, "r²SCAN": 15, "PBEsol": 6}}, "with pure p spin": {"all_electron_a_in_HSE06_MHz": -58.8, "VASP's_error_percent": {"HSE06": 5, "r²SCAN": 69, "PBEsol": 19}}, "VASP's_error_in_b_in_HSE06_percent": 2}}, "¹⁷⁷Hf": {"I": "7/2", "γ/2π_MHz/T": 1.728, "Q_barn": 3.37, "natural_abundance_percent": 18.6, "tests_on_radicals": {"with pure d spin": "none", "with s-like spin": {"all_electron_a_in_HSE06_MHz": 511, "VASP's_error_percent": {"HSE06": 10, "r²SCAN": 10, "PBEsol": 12}}, "VASP's_error_in_b_in_HSE06_percent": -7}}}, "about_the_shells": "No symmetry was imposed on the runs. The approximate point group has those of the crystal's operations that keep the nearby atoms within 0.07 Å (0.2 Å in a flexible network, if its bonds match), and the main spins and their couplings within 15%, in HSE06 or on a mesh if one was run. Spins and tensors are averaged over it, since the supercell and its k-point often have less symmetry than the defect. Where they split like nuclei by more than that, the group found is too low. A shell is the nuclei of one element that lie about as far from the defect's middle and whose principal values match within about 5% of the largest, by symmetry or by chance. Its values are their mean, and its place, neighbours and axis are those of one of them. Only the defect's own atoms, those with the most spin and the most strongly coupled are given, and none that lies nearly as close to the defect's image in the next cell. The values are for one frozen structure, whose spin can be gathered on fewer atoms than ESR finds. A real centre that hops or tunnels between like distortions shows their average, and one on another of the host's sites may differ.", "approximate_point_group": "C1", "shells": [{"nucleus": "⁴⁵Sc", "count": 1, "role": "the defect's own", "place_Å": "0.46 -0.91 0.34", "from_the_nearest_atom_with_the_most_spin_Å": 2.27, "neighbours": "6 O at 2.08 to 2.27 Å and 1 F at 2.15 Å", "spin_on_each_atom": {"HSE06": -0.007, "DD-PBE0": -0.007, "r²SCAN": -0.008, "PBEsol": -0.006}, "spin_in_its_sphere_in_HSE06": {"s": -0.001, "p": -0.001, "d": -0.008}, "isotropic_a_MHz": {"HSE06": -8.65, "DD-PBE0": -8.34, "r²SCAN": -9.61, "PBEsol": -5.81}, "core's_part_of_a_in_HSE06_MHz": 1.01, "axial_b_MHz": {"HSE06": 0.86, "DD-PBE0": 0.89, "r²SCAN": 0.81, "PBEsol": 0.89}, "principal_values_in_HSE06_MHz": [-9.83, -9.21, -6.93], "axis_of_b_in_HSE06": "0.34 0.57 0.75", "quadrupole_coupling_eQVzz/h_MHz": {"HSE06": 18.1, "DD-PBE0": 18.0, "r²SCAN": 17.5, "PBEsol": 16.1}, "η_in_HSE06": 0.16}, {"nucleus": "¹⁹F", "count": 1, "role": "the defect's own", "place_Å": "-0.46 0.91 -0.34", "from_the_nearest_atom_with_the_most_spin_Å": 2.96, "neighbours": "1 Sc at 2.15 Å, 2 Hf at 2.24 to 2.26 Å and 1 O at 2.47 Å", "spin_on_each_atom": {"HSE06": -0.001, "DD-PBE0": -0.001, "r²SCAN": -0.001, "PBEsol": 0.0}, "isotropic_a_MHz": {"HSE06": -2.35, "DD-PBE0": -2.37, "r²SCAN": -2.45, "PBEsol": -0.64}, "core's_part_of_a_in_HSE06_MHz": 0.22, "axial_b_MHz": {"HSE06": 1.9, "DD-PBE0": 1.85, "r²SCAN": 1.44, "PBEsol": 1.51}, "principal_values_in_HSE06_MHz": [-4.7, -3.81, 1.45], "axis_of_b_in_HSE06": "0.40 -0.27 0.88"}, {"nucleus": "¹⁷O", "count": 1, "role": "the one with the most spin in HSE06", "place_Å": "0.97 0.32 2.19", "neighbours": "2 Hf at 2.14 to 2.24 Å and 1 Sc at 2.27 Å", "spin_on_each_atom": {"HSE06": 0.803, "DD-PBE0": 0.78, "r²SCAN": 0.695, "PBEsol": 0.525}, "spin_in_its_sphere_in_HSE06": {"s": 0.012, "p": 0.652}, "isotropic_a_MHz": {"HSE06": -47.8, "DD-PBE0": -44.0, "r²SCAN": -86.0, "PBEsol": -21.4}, "core's_part_of_a_in_HSE06_MHz": 103, "axial_b_MHz": {"HSE06": -121, "DD-PBE0": -118, "r²SCAN": -106, "PBEsol": -78.0}, "principal_values_in_HSE06_MHz": [-290, 73.8, 72.6], "axis_of_b_in_HSE06": "0.77 0.55 -0.32", "quadrupole_coupling_eQVzz/h_MHz": {"HSE06": -13.6, "DD-PBE0": -13.2, "r²SCAN": -11.5, "PBEsol": -7.74}, "η_in_HSE06": 0.07}, {"nucleus": "¹⁷O", "count": 1, "place_Å": "3.46 0.91 2.18", "from_the_nearest_atom_with_the_most_spin_Å": 2.56, "neighbours": "3 Hf at 2.03 to 2.23 Å", "spin_on_each_atom": {"HSE06": 0.099, "DD-PBE0": 0.108, "r²SCAN": 0.128, "PBEsol": 0.142}, "spin_in_its_sphere_in_HSE06": {"s": 0.003, "p": 0.089}, "isotropic_a_MHz": {"HSE06": -15.7, "DD-PBE0": -14.9, "r²SCAN": -21.3, "PBEsol": -10.0}, "core's_part_of_a_in_HSE06_MHz": 14.5, "axial_b_MHz": {"HSE06": -17.1, "DD-PBE0": -18.4, "r²SCAN": -21.3, "PBEsol": -22.2}, "principal_values_in_HSE06_MHz": [-49.9, 1.54, 1.22], "axis_of_b_in_HSE06": "1.00 -0.04 -0.05", "quadrupole_coupling_eQVzz/h_MHz": {"HSE06": 2.2, "DD-PBE0": 2.18, "r²SCAN": 2.1, "PBEsol": 1.92}, "η_in_HSE06": 0.81}, {"nucleus": "¹⁷⁷Hf", "count": 1, "place_Å": "0.00 2.06 2.95", "from_the_nearest_atom_with_the_most_spin_Å": 2.14, "neighbours": "7 O at 2.09 to 2.21 Å", "spin_on_each_atom": {"HSE06": -0.012, "DD-PBE0": -0.012, "r²SCAN": -0.013, "PBEsol": -0.01}, "spin_in_its_sphere_in_HSE06": {"s": -0.001, "p": -0.001, "d": -0.012}, "isotropic_a_MHz": {"HSE06": -20.5, "DD-PBE0": -19.7, "r²SCAN": -19.6, "PBEsol": -14.5}, "axial_b_MHz": {"HSE06": -0.79, "DD-PBE0": -0.75, "r²SCAN": -0.73, "PBEsol": -0.51}, "principal_values_in_HSE06_MHz": [-22.1, -20.0, -19.4], "axis_of_b_in_HSE06": "-0.59 0.72 0.35"}, {"nucleus": "¹⁷O", "count": 1, "place_Å": "-1.62 0.93 2.16", "from_the_nearest_atom_with_the_most_spin_Å": 2.67, "neighbours": "3 Hf at 2.06 to 2.14 Å", "spin_on_each_atom": {"HSE06": 0.038, "DD-PBE0": 0.042, "r²SCAN": 0.058, "PBEsol": 0.071}, "spin_in_its_sphere_in_HSE06": {"s": 0.001, "p": 0.035}, "isotropic_a_MHz": {"HSE06": -5.58, "DD-PBE0": -5.32, "r²SCAN": -8.5, "PBEsol": -3.79}, "core's_part_of_a_in_HSE06_MHz": 5.65, "axial_b_MHz": {"HSE06": -6.95, "DD-PBE0": -7.55, "r²SCAN": -9.86, "PBEsol": -11.3}, "principal_values_in_HSE06_MHz": [-19.5, 1.48, 1.26], "axis_of_b_in_HSE06": "0.90 -0.43 -0.07", "quadrupole_coupling_eQVzz/h_MHz": {"HSE06": 1.06, "DD-PBE0": 0.99, "r²SCAN": 0.87, "PBEsol": 0.85}, "η_in_HSE06": 0.69}, {"nucleus": "¹⁷⁷Hf", "count": 1, "place_Å": "2.74 -0.83 2.95", "from_the_nearest_atom_with_the_most_spin_Å": 2.24, "neighbours": "7 O at 2.03 to 2.24 Å", "spin_on_each_atom": {"HSE06": -0.012, "DD-PBE0": -0.012, "r²SCAN": -0.012, "PBEsol": -0.009}, "spin_in_its_sphere_in_HSE06": {"p": -0.001, "d": -0.012}, "isotropic_a_MHz": {"HSE06": -15.4, "DD-PBE0": -15.1, "r²SCAN": -15.2, "PBEsol": -11.8}, "axial_b_MHz": {"HSE06": -0.66, "DD-PBE0": -0.62, "r²SCAN": -0.55, "PBEsol": -0.34}, "principal_values_in_HSE06_MHz": [-16.7, -15.4, -14.2]}, {"nucleus": "¹⁷O", "count": 1, "place_Å": "1.59 2.88 1.65", "from_the_nearest_atom_with_the_most_spin_Å": 2.69, "neighbours": "4 Hf at 2.14 to 2.24 Å", "spin_on_each_atom": {"HSE06": 0.023, "DD-PBE0": 0.024, "r²SCAN": 0.023, "PBEsol": 0.02}, "spin_in_its_sphere_in_HSE06": {"s": 0.001, "p": 0.022}, "isotropic_a_MHz": {"HSE06": -3.51, "DD-PBE0": -2.92, "r²SCAN": -2.87, "PBEsol": -0.08}, "core's_part_of_a_in_HSE06_MHz": 3.57, "axial_b_MHz": {"HSE06": -4.61, "DD-PBE0": -4.63, "r²SCAN": -4.44, "PBEsol": -3.52}, "principal_values_in_HSE06_MHz": [-12.7, 1.12, 1.1], "axis_of_b_in_HSE06": "0.30 0.95 -0.11", "quadrupole_coupling_eQVzz/h_MHz": {"HSE06": -1.77, "DD-PBE0": -1.78, "r²SCAN": -1.79, "PBEsol": -1.63}, "η_in_HSE06": 0.37}], "agreement_between_methods": {"about": "Each is against HSE06. The overlap is 1 − Σ|s − s′|/Σ(|s| + |s′|) over all atoms, and is 1 where their spins are the same. The counts and the mean are over the shells above that have a principal value of 5 MHz or more in HSE06, and the mean is of the changes' sizes, in the principal value whose axis lies nearest to that of HSE06's largest. DD-PBE0 has nearly HSE06's share of exact exchange in this host, so their agreement is little test.", "DD-PBE0": {"overlap_of_the_atoms'_spins": 0.98, "shells_with_the_same_sign_of_a": "7 of 7", "same_strongest_shell": true, "mean_change_in_the_largest_principal_value_percent": 4}, "r²SCAN": {"overlap_of_the_atoms'_spins": 0.9, "shells_with_the_same_sign_of_a": "7 of 7", "same_strongest_shell": true, "mean_change_in_the_largest_principal_value_percent": 14}, "PBEsol": {"overlap_of_the_atoms'_spins": 0.73, "shells_with_the_same_sign_of_a": "7 of 7", "same_strongest_shell": true, "mean_change_in_the_largest_principal_value_percent": 30}}, "host_crystal": {"space_group": "Pca2_1", "primitive_cell_Å": ["0.0000 5.0301 0.0000", "0.0000 0.0000 5.0588", "5.2461 0.0000 0.0000"], "supercell_matrix": [[-2, 1, -1], [1, -2, -1], [-1, -2, 1]], "nearest_image_Å": 12.4}, "run_times": ["a rough start in PBEsol or PBEsol+U, an HSE06 relaxation, and the couplings in HSE06 and then in the three other methods, in VASP (144 atoms): 9,497 s on 16 vCPUs (AMD EPYC)."]}